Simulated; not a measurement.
{"formula": "La5NiAu2", "space_group": "Pbam", "property": "Bader charges", "method": {"name": "r²SCAN, with Bader's analysis of the density", "program": "our DFT code", "known_error": "In our tests on over 100 crystals, our DFT code's and VASP's mean charges of an element differed by 0.01 e in the median, and by about 0.3 e at most, in perchlorates, where our DFT code's match a calculation with all the electrons."}, "notes": ["Sites are numbered by element in the order of the structure's list, and are given only where an element's atoms differ by 0.05 e or more.", "A Bader charge is not an oxidation state: in a salt it's usually smaller, and in an alloy it also counts how the atoms share the space.", "Our own script averages the atoms' charges, and gives any maximum of the density on a bond between two like atoms of a non-metal or metalloid to those atoms.", "Electrons between the atoms, as in an electride, count as an atom's unless the density has a maximum there.", "The values leave out spin–orbit coupling."], "structure": {"cell": {"a": 9.095, "b": 12.745, "c": 4.06}, "sites": [["La", "2a", 0, 0, 0], ["La", "4g", 0.1558, 0.2893, 0], ["La", "4h", 0.1707, 0.569, 0.5], ["Ni", "2c", 0, 0.5, 0], ["Au", "4h", 0.0684, 0.8229, 0.5]], "relaxed_in": "r²SCAN", "starting_structure": "a calculated one from the Alexandria database"}, "values": {"mean_charges_e": {"La": 1.08, "Ni": -1.61, "Au": -1.88}, "charges_of_unlike_sites_e": {"La1": 0.96, "La2": 1.31, "La3": 0.9}, "mean_basin_volumes_Å3": {"La": 27.2, "Ni": 26.1, "Au": 36.5}}, "ground_state": {"method": "r²SCAN", "program": "our DFT code", "energy_above_hull_meV_per_atom": 13, "magnetic_order": "none"}, "run_times": {"this_property": ["Our DFT code, r²SCAN single point with Bader charges (16 atoms, 192 k-points): 31 s on 16 vCPUs (AMD EPYC)."]}}